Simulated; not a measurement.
{"formula": "Sr2LaAl2O7", "space_group": "I4/mmm", "property": "relaxed structure and formation energy", "method": {"name": "r²SCAN", "program": "our DFT code", "known_error": "On oxides and halides in our tests, it missed measured formation enthalpies by 0.07 eV per atom and volumes by 1% on average. Its competing phases and elements may have used any of our builds. Put on one zero, their energies agreed within 0.13 meV per atom in nine of ten, but about one magnetic run in fifty ended in another state."}, "notes": ["A learned potential took the relaxation's first steps, and DFT finished it. No distortion of lower symmetry was looked for, except any that an order of spins or orbitals brings, so the crystal may be unstable against one.", "The hull is built from a list of measured and predicted phases of these elements, in the same method. Most of those were relaxed by a learned potential and then loosely by DFT, which in a few left the potential's cell as it was.", "The states at the Fermi level are averaged over about 0.1 eV.", "A label such as O1 counts that element's sites, in the structure's order.", "The formation energy is relative to fcc Sr (ferromagnetic in r²SCAN, unlike the real metal; the moments lower that metal by about 8 meV per Sr atom), double hcp La, fcc Al and O₂ molecules.", "Our list of phases has no other structure of this formula, so none was compared.", "r²SCAN can give a metal moments that are too large, or that the real one lacks, and can choose the wrong order."], "caution": "Some of these results are doubtful; see the notes after them.", "values": {"formation_energy_eV_per_atom": -3.211, "energy_above_hull_meV_per_atom": 36, "cohesive_energy_eV_per_atom": 6.09, "band_gap_eV": 0.0, "states_at_fermi_level_per_eV_per_atom": 0.46, "unenhanced_sommerfeld_coefficient_mJ_per_K2_per_mol_of_atoms": 1.07, "density_g_per_cm3": 5.53, "volume_Å3_per_atom": 12.01, "magnetic_order": "ferromagnetic", "kind_of_order_is_decided_in_this_method": false, "net_moment_μB_per_formula_unit": 1.0, "dimensions_of_bonding": 3, "is_polar": false, "nearest_neighbours_Å": {"Al–O": 1.89, "Sr–O": 2.5, "La–O": 2.64}, "neighbours": {"Sr": "9 O (1 at 2.50, 4 at 2.65 and 4 at 2.69 Å)", "La": "12 O (8 at 2.64 and 4 at 2.68 Å) [LaO₁₂ cuboctahedron]", "Al": "6 O (1 at 1.89, 4 at 1.90 and 1 at 1.94 Å) [AlO₆ octahedron, angles 87 to 93°]", "O1": "2 Al at 1.94 Å (180° apart) and 4 La at 2.68 Å", "O2": "1 Al at 1.89 Å and 5 Sr (1 at 2.50 and 4 at 2.69 Å)", "O3": "2 Al at 1.90 Å (173° apart), 2 La at 2.64 Å and 2 Sr at 2.65 Å"}, "shortest_distances_of_other_pairs_Å": {"Sr–Al": 3.2, "La–Al": 3.31, "Sr–La": 3.69, "Sr–Sr": 3.77, "La–La": 3.79, "Al–Al": 3.79}, "lowest_mixture_of_other_formulas": [{"formula": "SrLaAlO4", "space_group": "C2/m", "share_of_atoms": 0.438, "formation_energy_eV_per_atom": -3.449, "structure_is_from": "our own calculations"}, {"formula": "Sr3Al4O9", "space_group": "P-1", "share_of_atoms": 0.333, "formation_energy_eV_per_atom": -3.296, "structure_is_by_analogy": true}, {"formula": "SrO2", "space_group": "C2/c", "share_of_atoms": 0.125, "formation_energy_eV_per_atom": -2.097, "structure_is_from": "OQMD"}, {"formula": "LaAlO3", "space_group": "R-3c", "share_of_atoms": 0.104, "formation_energy_eV_per_atom": -3.617, "structure_is_from": "the Materials Project"}], "energy_above_that_mixture_meV_per_atom": 36}, "structure": {"cell": {"a": 3.793, "c": 20.041}, "sites": [["Sr", "4e", 0, 0, 0.184], ["La", "2a", 0, 0, 0], ["Al", "4e", 0, 0, 0.4031], ["O", "2b", 0, 0, 0.5], ["O", "4e", 0, 0, 0.3088], ["O", "8g", 0, 0.5, 0.0914]], "relaxed_in": "r²SCAN", "before_relaxation": {"source": "a calculated one, made by putting other elements into a structure from the Materials Project or the Crystallography Open Database and relaxing it with the learned potential PET-OMat", "space_group": "I4/mmm", "cell": {"a": 3.82, "c": 20.203}, "sites": [["Sr", "4e", 0, 0, 0.1839], ["La", "2a", 0, 0, 0], ["Al", "4e", 0, 0, 0.4034], ["O", "2b", 0, 0, 0.5], ["O", "4e", 0, 0, 0.3087], ["O", "8g", 0, 0.5, 0.0912]]}}, "repeats": [{"of": "relaxation and ground state", "report": ["VASP relaxed Sr₂LaAl₂O₇ again in r²SCAN, from our DFT code's structure but with its own starting spins, with VASP's own PAW files and energies of the elements. Our DFT code's values are in brackets.", "It has space group I4/mmm, with a = 3.792 Å (3.793 Å), c = 20.020 Å (20.041 Å), and no atom shifted by more than 0.002 Å within the cell.", "Formation energy: −3.225 eV per atom (−3.211).", "Volume: 12.00 Å³ per atom (12.01).", "Gap: 0.00 eV (0.00).", "Net moment: 1.00 μB per formula unit (1.00).", "Largest site moment: 0.19 μB (0.18).", "Magnetism: undecided, since the lowest states are too close to rank with confidence. One has opposed spins and no net moment, and the results here are for another, which is ferromagnetic, with a net moment of 1.00 μB per formula unit (μ₀M = 0.081 T). The moments within atomic spheres, whose radii are about 0.4 of each atom's shortest bond and so grow with it, are O1 0.19, O2 0.13, O3 0.13 μB.", "This is the lowest state found from five collinear starts. On the structure relaxed from parallel spins, rougher runs with fewer k-points give the states these energies in meV per O, by the share of O1–O1 pairs that are opposed: parallel, 0; all at 10.36 Å, +1.6; no moments, +7.8. With the full k-points, and relaxed only where that promised a gain, the best other state lies 1.5 meV per O higher."], "run_times": {"this_calculation": ["The learned potential PET-OMat, finite-difference Hessian to precondition DFT's relaxation (12 atoms): 8 s on 4 vCPUs (Intel Xeon)."]}}], "notes_on_the_results": {"notes": ["Through its 9 O, Sr shares faces with 4 Sr, 1 La and 4 Al, edges with 4 Sr, and corners with 4 Sr, 4 La and 1 Al. Through its 12 O, La shares faces with 2 Sr, 4 La and 8 Al, and corners with 8 Sr and 4 La. Through its 6 O, Al shares faces with 4 Sr and 4 La, and corners with 1 Sr and 5 Al (Al–O–Al 173 to 180°).", "The SrO₂ in the mixture lies 9 meV per atom below a measured form, which is in space group I4/mmm (COD 1010114).", "The magnetic order is undecided, since the lowest states are too close to rank with confidence.", "Its Fermi level lies about 0.3 eV below a gap of about 4.6 eV, with 1 hole between them for every 12 atoms. The crystal's carriers and moments are those of holes in its anions' p bands. A functional without exact exchange spreads such holes too far, and so can a hybrid on the same symmetric structure. A real crystal would probably trap them, on single anions or in bonds between two, and not be a magnetic metal."]}, "run_times": {"relaxation_and_ground_state": ["The learned potential PET-MAD, first guess at the structure, which DFT may not use (12 atoms): 13 s on 4 vCPUs (AMD EPYC).", "Our DFT code, r²SCAN single point, 5 runs: from 7 s (12 atoms, 128 k-points, light settings) to 14 s (24 atoms, 64 k-points, spin-polarised, light settings) on 4 vCPUs (AMD EPYC), summing to 50 s.", "Our DFT code, r²SCAN single point, 5 runs (spin-polarised): from 7 s (24 atoms, 64 k-points, light settings) to 24 s (24 atoms, 392 k-points) on 16 vCPUs (AMD EPYC), summing to 63 s.", "Our DFT code, r²SCAN relaxation (12 atoms, 256 k-points, spin-polarised, 5 steps): 11 s on 16 vCPUs (AMD EPYC).", "Our DFT code, r²SCAN single point with band energies, 2 runs (12 atoms, 784 k-points, spin-polarised): 11 s (bands at 7 k-points) and 15 s (bands at 157 k-points) on 16 vCPUs (AMD EPYC).", "Together these used 31 vCPU-minutes."]}}